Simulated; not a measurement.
{"formula": "CoNiP6", "space_group": "C2/m", "property": "relaxed structure and formation energy", "method": {"name": "r²SCAN", "program": "dft", "known_error": "On compounds other than oxides and halides in our tests, it missed measured formation enthalpies by 0.06 eV per atom and volumes by 1.6% on average. Its competing phases and elements may have used any of our builds. Put on one zero, their energies agreed within 0.13 meV per atom in nine of ten, but about one magnetic run in fifty ended in another state."}, "notes": ["A learned potential took the relaxation's first steps, and DFT finished it. No distortion of lower symmetry was looked for, except any that an order of spins or orbitals brings, so the crystal may be unstable against one.", "The hull is built from a list of measured and predicted phases of these elements, in the same method. Most of those were relaxed by a learned potential and then loosely by DFT, which in a few left the potential's cell as it was.", "In our tests the cohesive energies of 22 transition metals missed by 0.4 eV per atom on average, and a compound carries its elements' errors in proportion.", "The states at the Fermi level are averaged over about 0.1 eV.", "A label such as P1 counts that element's sites, in the structure's order.", "Our list of phases has no other structure of this formula, so none was compared.", "r²SCAN puts the magnetic metals Cr, Fe and Co too low in energy beside many of their compounds, so one that has been made can seem unstable, most of all where that element is among its competing phases. In our tests, the formation energies of CoSb, Co₂P, Zr₂Co, HfCo₂, FeGe, FeSi and Cr₃Si lay about 0.1 to 0.2 eV per atom above measured ones, but those of Pt's alloys with Cr or Fe (CrPt₃, FePt, FePt₃ and Fe₃Pt) lay about as far below."], "structure": {"cell": {"a": 10.921, "b": 7.734, "c": 7.74, "beta": 134.79}, "sites": [["Co", "4e", 0.25, 0.25, 0], ["Ni", "4f", 0.25, 0.25, 0.5], ["P", "4i", 0.1455, 0, 0.2897], ["P", "4i", 0.1509, 0, 0.0062], ["P", "8j", 0.0042, 0.3561, 0.8562], ["P", "8j", 0.1441, 0.1481, 0.6481]], "relaxed_in": "r²SCAN", "before_relaxation": {"source": "a calculated one from the Alexandria database", "space_group": "C2/m", "cell": {"a": 10.965, "b": 7.768, "c": 7.774, "beta": 134.75}, "sites": [["Co", "4e", 0.25, 0.25, 0], ["Ni", "4f", 0.25, 0.25, 0.5], ["P", "4i", 0.1447, 0, 0.2901], ["P", "4i", 0.151, 0, 0.0061], ["P", "8j", 0.0044, 0.3556, 0.8568], ["P", "8j", 0.1446, 0.1477, 0.6487]]}}, "values": {"formation_energy_eV_per_atom": -0.407, "energy_above_hull_meV_per_atom": 16, "cohesive_energy_eV_per_atom": 4.12, "band_gap_eV": 0.0, "states_at_fermi_level_per_eV_per_atom": 0.46, "unenhanced_sommerfeld_coefficient_mJ_per_K2_per_mol_of_atoms": 1.08, "density_g_per_cm3": 4.34, "volume_Å3_per_atom": 14.5, "magnetic_order": "none", "dimensions_of_bonding": 3, "is_polar": false, "nearest_neighbours_Å": {"Co–P": 2.22, "P–P": 2.23, "Ni–P": 2.25}, "neighbours": {"Co": "6 P (4 at 2.22 and 2 at 2.23 Å) [CoP₆ octahedron, angles 83 to 97°]", "Ni": "6 P (2 at 2.25, 2 at 2.27 and 2 at 2.28 Å) [NiP₆ octahedron, angles 83 to 97°]", "P1": "2 P at 2.24 and 2.30 Å and 2 Ni at 2.25 Å", "P2": "2 Co at 2.23 Å and 2 P at 2.24 and 2.30 Å", "P3": "1 Co at 2.22 Å, 2 P at 2.23 and 2.29 Å and 1 Ni at 2.28 Å", "P4": "1 Co at 2.22 Å, 2 P at 2.24 and 2.29 Å and 1 Ni at 2.27 Å"}, "shortest_distances_of_other_pairs_Å": {"Co–Co": 3.87, "Ni–Ni": 3.87, "Co–Ni": 3.87}, "lowest_mixture_of_other_formulas": [{"formula": "CoP3", "space_group": "Im-3", "share_of_atoms": 0.5, "formation_energy_eV_per_atom": -0.511, "structure_is_from": "the Materials Project"}, {"formula": "NiP3", "space_group": "Im-3", "share_of_atoms": 0.5, "formation_energy_eV_per_atom": -0.333, "structure_is_from": "the Materials Project"}], "energy_above_that_mixture_meV_per_atom": 16}, "notes_on_the_results": {"notes": ["Through its 6 P, Co shares corners with 2 Co (Co–P–Co 120°) and 4 Ni. Through its 6 P, Ni shares corners with 4 Co and 2 Ni (Ni–P–Ni 118°).", "The formation energy is relative to ferromagnetic fcc Co (lower in r²SCAN than its usual form), ferromagnetic fcc Ni and black P (measured enthalpies usually start from red P or else from white P, which lies higher).", "The relaxed crystal is itself among the listed phases, one from Alexandria.", "No lower state came from starting with parallel or opposed spins. The relaxation ended with a net 0.17 μB in its cell of 16 atoms, which counts as only a trace, so the final run had no spin."]}, "run_times": {"relaxation_and_ground_state": ["The learned potential PET-OMat, first guess at the structure, which DFT may not use (16 atoms): 8 s on 4 vCPUs (AMD EPYC).", "r²SCAN single point (16 atoms, 45 k-points, spin-polarised): 15 s on 4 vCPUs (AMD EPYC).", "r²SCAN single point, 11 runs: from 6 s (16 atoms, 192 k-points, light settings) to 26 s (32 atoms, 96 k-points, spin-polarised, light settings) on 16 vCPUs (AMD EPYC), summing to 2.9 min.", "r²SCAN relaxation, 2 runs (16 atoms, 180 k-points, spin-polarised, 6 steps): 26 to 42 s each on 16 vCPUs (AMD EPYC).", "r²SCAN single point with band energies (16 atoms, 192 k-points, bands at 242 k-points): 26 s on 16 vCPUs (AMD EPYC).", "Together these used 74 vCPU-minutes."]}}